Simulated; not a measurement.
{"formula": "SrCO3", "space_group": "Pnma", "property": "point defect", "of": {"defect": "O vacancy", "site": ["O", "8d", 0.0876, 0.0321, 0.8183]}, "method": {"name": "DD-RSH-CAM supercell at one k-point, with the atoms held where r²SCAN left them after a search in PBEsol, and corrected for its size", "program": "VASP 6.6.1, with our DFT code for the band gap and the permittivities, and pydefect 0.10.1 for the correction", "known_error": "Seven anion vacancies' levels were 0.2 eV from measured ones on average."}, "notes": ["The remaining notes are on the crystal's structure and ground state.", "The gap in r²SCAN is typically 20 to 30% too narrow, by our tests."], "caution": "Some of these results are doubtful; see the notes after them.", "values": {"host_band_gap_eV": 9.42, "stable_charges": [2, 1, 0, -1, -2], "transition_levels": [{"charges": "+2/+1", "above_valence_band_eV": 3.49, "below_conduction_band_eV": 5.93}, {"charges": "+1/0", "above_valence_band_eV": 4.51, "below_conduction_band_eV": 4.91}, {"charges": "0/-1", "above_valence_band_eV": 7.67, "below_conduction_band_eV": 1.76}, {"charges": "-1/-2", "above_valence_band_eV": 8.05, "below_conduction_band_eV": 1.38}]}, "structure": {"cell": {"a": 5.987, "b": 5.114, "c": 8.434}, "sites": [["Sr", "4c", 0.2434, 0.25, 0.0837], ["C", "4c", 0.087, 0.25, 0.7416], ["O", "4c", 0.0963, 0.25, 0.5894], ["O", "8d", 0.0876, 0.0321, 0.8183]], "relaxed_in": "r²SCAN", "starting_structure": "a measured one from the Crystallography Open Database"}, "ground_state": {"method": "r²SCAN", "program": "our DFT code", "energy_above_hull_meV_per_atom": 0, "magnetic_order": "none"}, "notes_on_the_results": {"notes": ["Charges from +2 to −2 were calculated, in a supercell of 80 atoms whose images lie 10.3 Å apart. There, at one mean-value k-point, away from Γ, VASP relaxed ten defect structures with PBEsol, and then, with r²SCAN, the best at each charge that the defect held. A relaxation stops, often at its first step in the second functional, once it is predicted to gain under 4 meV more in the first or 8 meV in the second, and that gain is counted. One that runs out of steps may have up to 50 meV left. The size correction (after Kumagai and Oba) uses a static permittivity of 6.3 to 7.9 by axis. Of two sites it is on the one that is lowest at a charge of +2, by 0.11 eV in PBEsol. Its other charges were started only there, and on another site its levels may differ.", "VASP then ran DD-RSH-CAM on five of the defect's structures and on the perfect cell, with the atoms held. Those are the states that were stable in r²SCAN or might become so, and the hybrid hasn't tested any other charge. The valence-band top is the perfect cell's highest level, moved by r²SCAN's step from its k-point to the true top, and the gap of 9.4 eV is DD-RSH-CAM's by our DFT code. DD-RSH-CAM's share of exact exchange falls from 100% at short range to 38% at long range, which is the inverse of the crystal's electronic permittivity, and is half way between at 0.3 Å.", "As the Fermi level rises through the gap, the defect's charge goes from +2 to +1, then 0, then −1, then −2. (+2/+1) lies 3.49 eV above the valence-band top and 5.93 eV below the conduction-band bottom. (+1/0) lies 4.51 eV above the valence-band top and 4.91 eV below the conduction-band bottom. (0/−1) lies 7.67 eV above the valence-band top and 1.76 eV below the conduction-band bottom. (−1/−2) lies 8.05 eV above the valence-band top and 1.38 eV below the conduction-band bottom.", "Counting from the valence-band top, the study from r²SCAN's energies, in HSE06's gap of 6.4 eV, has (+2/+1) at 1.49 eV; (+1/0) at 2.48 eV; (0/−1) at 5.61 eV; (−1/−2) at 5.81 eV. That puts (+2/+1) 4.95 eV, (+1/0) 3.97 eV, (0/−1) 0.83 eV and (−1/−2) 0.64 eV below HSE06's conduction-band bottom.", "At a charge of +2, its nearest C (at first 1.29 Å away) moves about 0.35 Å outwards. At a charge of +1, with one unpaired electron and 97% of the atoms' spin on one C and two O, its nearest C (at first 1.29 Å away) moves about 0.05 Å inwards. At a charge of 0, its nearest C (at first 1.29 Å away) moves about 0.2 Å inwards. At a charge of −1, with one unpaired electron and 49% of the atoms' spin on one C, its nearest C (at first 1.29 Å away) moves about 0.2 Å outwards. At a charge of −2, its nearest C (at first 1.29 Å away) moves about 0.05 Å outwards.", "At a charge of 0, DD-RSH-CAM leaves a force of 1.5 eV/Å, net of any in the perfect cell, on an atom, so that state might gain up to some tenths of an eV by relaxing.", "In the study in r²SCAN, the last electron at a charge of −1 and −2 is bound hardly more deeply, if at all, than one that traps itself in the perfect crystal, which gains 1.21 eV with its self-interaction avoided. So it may belong or pass to the host, and those charges may not be stable. In our tests on nine oxides of Zn, Cd or main-group metals, DD-RSH-CAM's gap was always wider than the measured one, by 0.7 eV on average. So this gap may be too wide, and levels may lie nearer one edge or both than is given."]}, "run_times": {"this_property": ["Our DFT code, r²SCAN DFPT permittivity and Born charges with their ground state (20 atoms, 36 k-points, further k-points of its own for the field's response): 14 s on 16 vCPUs (AMD EPYC).", "Our DFT code, RPA@r²SCAN dielectric matrix at one q-point with its ground state (20 atoms, 2 k-points, 1,077 empty bands, 150 eV screening cutoff): 27 s on 16 vCPUs (Intel Xeon).", "Our DFT code, DD-RSH-CAM single point (20 atoms, 24 k-points): 53 s on 16 vCPUs (Intel Xeon).", "Our DFT code, DD-RSH-CAM's screened stand-in single point with band energies (20 atoms, 24 k-points, bands at 1 k-point): 27 s on 16 vCPUs (AMD EPYC).", "Our DFT code, r²SCAN single point (20 atoms, 36 k-points): 4 s on 4 vCPUs (AMD EPYC).", "Our DFT code, HSE06 single point with band energies (20 atoms, 24 k-points, bands at 1 k-point): 35 s on 16 vCPUs (Intel Xeon).", "Our DFT code, r²SCAN single point with band energies (20 atoms, 90 k-points, bands at 4 k-points): 10 s on 4 vCPUs (AMD EPYC).", "Our DFT code, r²SCAN DFPT Γ-point phonons, permittivity and Born charges with their ground state (20 atoms, 36 k-points, further k-points of its own for the field's response): 32 s on 16 vCPUs (AMD EPYC).", "pydefect, finite-size charge corrections, 17 runs: 2 to 3 s each on 4 vCPUs, summing to 37 s.", "Its runs, timed or not, include those on the perfect crystal, and the semilocal search for the defect's structures."]}}